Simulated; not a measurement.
{"formula": "K6RaBr8", "space_group": "Fm-3m", "property": "spin–orbit splittings at the band edges", "method": {"name": "r²SCAN with spin–orbit coupling", "program": "dft", "known_error": "In our tests on 11 semiconductors with no atom heavier than tellurium, r²SCAN's split-off energies were typically 5% under the measured ones (in Carrier and Wei, arXiv:cond-mat/0403409), while its gaps are usually too narrow, and its spin splittings have had only one test against measurement (Sakano et al., arXiv:1205.3005)."}, "notes": ["The bands, and so the gap, were made self-consistent with spin–orbit coupling, with no atom moved.", "The crystal has an inversion, which with time reversal keeps every level twofold, so no band's spins are split.", "The remaining notes are on the crystal's structure and ground state.", "Nearly all the compounds of Ra from which the hull is built are copies of like elements' compounds, so a missing competing phase is likelier than usual.", "The gap of a halide in r²SCAN+rVV10 is typically 25 to 35% too narrow, by our tests.", "With spin–orbit coupling a gap in r²SCAN+rVV10 is usually too narrow, so it needn't be nearer the real one than the gap without."], "structure": {"cell": {"a": 13.184}, "sites": [["K", "24d", 0, 0.25, 0.25], ["Ra", "4a", 0, 0, 0], ["Br", "8c", 0.25, 0.25, 0.25], ["Br", "24e", 0.2471, 0, 0]], "relaxed_in": "r²SCAN+rVV10", "starting_structure": "a guess, made by putting other elements into another crystal's structure, with its cell estimated from like compounds, by learned potentials and a fit to DFT's volumes"}, "values": {"r²SCAN_gap_without_the_coupling_eV": 5.11, "r²SCAN_gap_with_the_coupling_eV": 4.94, "valence_top_at": "Γ", "conduction_bottom_at": "Γ", "valence_spin_splitting_meV": 0, "valence_spin_splitting_coefficient_α_eV_Å": 0, "conduction_spin_splitting_meV": 0, "conduction_spin_splitting_coefficient_α_eV_Å": 0}, "ground_state": {"method": "r²SCAN+rVV10", "program": "dft", "energy_above_hull_meV_per_atom": 52, "magnetic_order": "none"}, "notes_on_the_results": {"notes": ["Without the coupling, neither edge is a threefold level that lies clear of the other bands, so no split-off energy is given."]}, "run_times": {"this_property": ["r²SCAN single point, 2 runs (15 atoms): 15 s (16 k-points) and 24 s (4×4×4 k-mesh) on 4 vCPUs (Intel Xeon).", "r²SCAN single point with band energies, 2 runs (15 atoms, 16 k-points): 25 s (bands at 23 k-points) and 32 s (bands at 9 k-points) on 4 vCPUs (Intel Xeon).", "r²SCAN+SOC single point with band energies (15 atoms, 16 k-points, with a search for the band edges over many further k-points): 1.9 min on 16 vCPUs (Intel Xeon).", "Together these used 37 vCPU-minutes."]}}